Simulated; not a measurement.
{"series": "Core levels after a step on several surfaces: Sb(OEt)₃ binds at X–H and loses OEt as EtOH", "what_changes": "the surface", "about": "These values are gathered from the members' own records, and the series may have further members that aren't given here. A pair of members is compared in the methods that have both. The methods disagree on it if two put it in opposite orders, each by more than any stated margin, and it's otherwise too close to tell if one is within that margin. Signs are counted likewise. A percentage is null where the mean size is within the margin. Agreement between methods doesn't show that they're right.", "quantities": [{"quantity": "Sb 3d5/2 binding energy from the clean face's vacuum level, in eV", "methods_and_checks": ["Plane-wave PAW DFT in VASP 6.6.1, as the difference of total energies with and without a core hole, corrected on a surface for the hole's periodic images. Each functional takes the same structure, which r²SCAN+rVV10 in our DFT code relaxed, mostly from a learned potential's proposal. Each element's binding energies are tied to one measured line, so the functionals' agreement on their size shows little, and it's their changes between members that test them. The runs have a frozen core, and on our test molecules r²SCAN's 2p shifts of Al, Si, P and S were on average 6 to 7% larger than all-electron PySCF's, by up to 0.6 eV, and some metals' were off by as large a share or more. A small shift whose initial- and final-state parts nearly cancel can be off by a larger one. A member with unlike atoms of an element gives the sort that its note names. Unless the quantity names an element, that atom can be of another element from one member to the next, as the one that binds comes first. Outside metals each face has its own zero, its vacuum level, so a change of binding energy between faces includes that of their potentials, and spectra wouldn't show it as it stands. Members can differ in their site and coverage, and their own records have the known errors."], "members": [{"member": "Si(100)-(2×1), with one H on each dimer atom", "note": "3d5/2 of Sb in C4H10O2Sb, bonded to 2 O, and to Si of the surface; its own record has a doubt; its sort is unchecked against measurements. Its energy was slow to settle, probably as electrons drifted into a level that the hole pulls down, so every functional's value may include some or all of that transfer.", "r²SCAN": 533.89, "HSE06": 533.95, "PBEsol": 533.87}, {"member": "hydroxylated α-Al₂O₃(0001), with 15.3 bridging OH per nm²", "note": "3d5/2 of Sb in C4H10O2Sb, bonded to 2 O, and to O of the surface; its own record has a doubt; its sort is unchecked against measurements. Its energy was slow to settle, probably as electrons drifted into a level that the hole pulls down, so every functional's value may include some or all of that transfer.", "r²SCAN": 534.27, "HSE06": 534.41, "PBEsol": 534.2}, {"member": "α-cristobalite SiO₂(101) with 4.9 single silanols per nm²", "note": "3d5/2 of Sb in C4H10O2Sb, bonded to 2 O, and to O of the surface; its own record has a doubt; its sort is unchecked against measurements. Its energy was slow to settle, probably as electrons drifted into a level that the hole pulls down, so every functional's value may include some or all of that transfer.", "HSE06": 536.27, "PBEsol": 536.04}, {"member": "β-Si₃N₄(0001) with 6.0 NH₂ and 6.0 NH per nm²", "note": "3d5/2 of Sb in C4H10O2Sb, bonded to 2 O, and to N of the surface; its own record has a doubt; its sort is unchecked against measurements. Its energy was slow to settle, probably as electrons drifted into a level that the hole pulls down, so every functional's value may include some or all of that transfer.", "r²SCAN": 534.04, "HSE06": 534.17, "PBEsol": 533.98}]}, {"quantity": "O 1s binding energy from the clean face's vacuum level, in eV", "methods_and_checks": ["Plane-wave PAW DFT in VASP 6.6.1, as the difference of total energies with and without a core hole, corrected on a surface for the hole's periodic images. Each functional takes the same structure, which r²SCAN+rVV10 in our DFT code relaxed, mostly from a learned potential's proposal. Each element's binding energies are tied to one measured line, so the functionals' agreement on their size shows little, and it's their changes between members that test them. The runs have a frozen core, and on our test molecules r²SCAN's 2p shifts of Al, Si, P and S were on average 6 to 7% larger than all-electron PySCF's, by up to 0.6 eV, and some metals' were off by as large a share or more. A small shift whose initial- and final-state parts nearly cancel can be off by a larger one. A member with unlike atoms of an element gives the sort that its note names. Unless the quantity names an element, that atom can be of another element from one member to the next, as the one that binds comes first. Outside metals each face has its own zero, its vacuum level, so a change of binding energy between faces includes that of their potentials, and spectra wouldn't show it as it stands. Members can differ in their site and coverage, and their own records have the known errors."], "members": [{"member": "Si(100)-(2×1), with one H on each dimer atom", "note": "1s of O in C4H10O2Sb, bonded to C and Sb; its own record has a doubt; its sort is unchecked against measurements. Its energy was slow to settle, probably as electrons drifted into a level that the hole pulls down, so every functional's value may include some or all of that transfer.", "r²SCAN": 535.67, "HSE06": 535.62, "PBEsol": 535.79}, {"member": "hydroxylated α-Al₂O₃(0001), with 15.3 bridging OH per nm²", "note": "1s of O in C4H10O2Sb, bonded to C and Sb; its own record has a doubt; its sort is unchecked against measurements. Its energy was slow to settle, probably as electrons drifted into a level that the hole pulls down, so every functional's value may include some or all of that transfer.", "HSE06": 535.35, "PBEsol": 535.56}, {"member": "α-cristobalite SiO₂(101) with 4.9 single silanols per nm²", "note": "1s of O in C4H10O2Sb, bonded to C and Sb; the mean of 1 at 536.82 and 1 at 537.19 in r²SCAN; its own record has a doubt; its sort is unchecked against measurements. At least one line's energy was slow to settle, probably as electrons drifted into a level that the hole pulls down, so every functional's value may include some or all of that transfer.", "HSE06": 536.98, "PBEsol": 537.16}, {"member": "β-Si₃N₄(0001) with 6.0 NH₂ and 6.0 NH per nm²", "note": "1s of O in C4H10O2Sb, bonded to C and Sb; its own record has a doubt; its sort is unchecked against measurements. Its energy was slow to settle, probably as electrons drifted into a level that the hole pulls down, so every functional's value may include some or all of that transfer.", "r²SCAN": 535.31, "HSE06": 535.28, "PBEsol": 535.44}]}, {"quantity": "C 1s binding energy from the clean face's vacuum level, in eV", "methods_and_checks": ["Plane-wave PAW DFT in VASP 6.6.1, as the difference of total energies with and without a core hole, corrected on a surface for the hole's periodic images. Each functional takes the same structure, which r²SCAN+rVV10 in our DFT code relaxed, mostly from a learned potential's proposal. Each element's binding energies are tied to one measured line, so the functionals' agreement on their size shows little, and it's their changes between members that test them. The runs have a frozen core, and on our test molecules r²SCAN's 2p shifts of Al, Si, P and S were on average 6 to 7% larger than all-electron PySCF's, by up to 0.6 eV, and some metals' were off by as large a share or more. A small shift whose initial- and final-state parts nearly cancel can be off by a larger one. A member with unlike atoms of an element gives the sort that its note names. Unless the quantity names an element, that atom can be of another element from one member to the next, as the one that binds comes first. Outside metals each face has its own zero, its vacuum level, so a change of binding energy between faces includes that of their potentials, and spectra wouldn't show it as it stands. Members can differ in their site and coverage, and their own records have the known errors."], "members": [{"member": "Si(100)-(2×1), with one H on each dimer atom", "note": "1s of C in C4H10O2Sb, bonded to 2 H, O and C; its own record has a doubt; its sort is unchecked against measurements. Its energy was slow to settle, probably as electrons drifted into a level that the hole pulls down, so every functional's value may include some or all of that transfer.", "r²SCAN": 290.53, "HSE06": 290.53, "PBEsol": 290.6}, {"member": "hydroxylated α-Al₂O₃(0001), with 15.3 bridging OH per nm²", "note": "1s of C in C4H10O2Sb, bonded to 2 H, O and C; its own record has a doubt; its sort is unchecked against measurements. Its energy was slow to settle, probably as electrons drifted into a level that the hole pulls down, so every functional's value may include some or all of that transfer.", "r²SCAN": 290.42, "HSE06": 290.44, "PBEsol": 290.39}, {"member": "α-cristobalite SiO₂(101) with 4.9 single silanols per nm²", "note": "1s of C in C4H10O2Sb, bonded to 2 H, O and C; the mean of 1 at 291.49 and 1 at 291.96 in r²SCAN; its own record has a doubt; its sort is unchecked against measurements. At least one line's energy was slow to settle, probably as electrons drifted into a level that the hole pulls down, so every functional's value may include some or all of that transfer.", "HSE06": 291.75, "PBEsol": 291.77}, {"member": "β-Si₃N₄(0001) with 6.0 NH₂ and 6.0 NH per nm²", "note": "1s of C in C4H10O2Sb, bonded to 2 H, O and C; its own record has a doubt; its sort is unchecked against measurements. Its energy was slow to settle, probably as electrons drifted into a level that the hole pulls down, so every functional's value may include some or all of that transfer.", "r²SCAN": 290.09, "HSE06": 290.11, "PBEsol": 290.04}]}, {"quantity": "shift from the substrate's own line, of a surface atom that the species has changed, in eV", "methods_and_checks": ["Plane-wave PAW DFT in VASP 6.6.1, as the difference of total energies with and without a core hole, corrected on a surface for the hole's periodic images. Each functional takes the same structure, which r²SCAN+rVV10 in our DFT code relaxed, mostly from a learned potential's proposal. Each element's binding energies are tied to one measured line, so the functionals' agreement on their size shows little, and it's their changes between members that test them. The runs have a frozen core, and on our test molecules r²SCAN's 2p shifts of Al, Si, P and S were on average 6 to 7% larger than all-electron PySCF's, by up to 0.6 eV, and some metals' were off by as large a share or more. A small shift whose initial- and final-state parts nearly cancel can be off by a larger one. A member with unlike atoms of an element gives the sort that its note names. Unless the quantity names an element, that atom can be of another element from one member to the next, as the one that binds comes first. Outside metals each face has its own zero, its vacuum level, so a change of binding energy between faces includes that of their potentials, and spectra wouldn't show it as it stands. Members can differ in their site and coverage, and their own records have the known errors."], "members": [{"member": "Si(100)-(2×1), with one H on each dimer atom", "note": "2p3/2 of surface Si bonded to 3 Si, and to Sb of the species; its own record has a doubt; its sort is unchecked against measurements. Its energy was slow to settle, probably as electrons drifted into a level that the hole pulls down, so every functional's value may include some or all of that transfer.", "HSE06": 0.06, "PBEsol": 0.09}, {"member": "hydroxylated α-Al₂O₃(0001), with 15.3 bridging OH per nm²", "note": "1s of surface O bonded to 2 Al, and to Sb of the species; its own record has a doubt; its sort is unchecked against measurements. Its energy was slow to settle, probably as electrons drifted into a level that the hole pulls down, so every functional's value may include some or all of that transfer.", "HSE06": 0.22, "PBEsol": 0.22}, {"member": "α-cristobalite SiO₂(101) with 4.9 single silanols per nm²", "note": "1s of surface O bonded to Si, and to Sb of the species; its own record has a doubt; its sort is unchecked against measurements. Its energy was slow to settle, probably as electrons drifted into a level that the hole pulls down, so every functional's value may include some or all of that transfer.", "HSE06": -0.98, "PBEsol": -0.89}, {"member": "β-Si₃N₄(0001) with 6.0 NH₂ and 6.0 NH per nm²", "note": "1s of surface N bonded to H and Si, and to Sb of the species; its own record has a doubt; its sort is unchecked against measurements. Its energy was slow to settle, probably as electrons drifted into a level that the hole pulls down, so every functional's value may include some or all of that transfer.", "HSE06": 0.84, "PBEsol": 0.81}]}]}